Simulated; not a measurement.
{"formula": "Bi3ReO8", "space_group": "I2_13", "property": "orbital make-up of the electronic states", "method": {"name": "r²SCAN, with Löwdin's projections of the states", "program": "our DFT code", "known_error": "In our tests on 61 crystals, our DFT code and VASP agreed within 0.05 eV on a centre and 1 point on a share nine times in ten, but another choice of orbitals often changes a share by 10 to 60% of itself, and typically moves a centre by 0.1 eV, or by 0.3 for an early metal's d and 0.7 for a metal's p."}, "notes": ["Our DFT code projects the states on free atoms' orbitals, made orthogonal by Löwdin's method, and our own script averages over energy, so counts and shares are approximate.", "A shell's centre is the mean energy of the middle 80% of its filled states, over all its element's atoms, and its marks are the means around their 10% and 90% points. Its count includes its share of the bonds, so a formally empty shell has one too.", "What a shell has below the lowest energy that is counted, as in the 2s bands of N, O and F, is left out, so its count can be short.", "Energies are from the valence-band top, and states are counted down to −12 eV, or −17 for Bi 6s. A shell may have gaps between its marks, so its centre is a mean and needn't be a level. Weight in a distant band can pull a mark far out, and the centre too.", "The shares of the highest filled and the lowest empty state are means over any states that are degenerate with them. Those within 0.3 eV can differ, since a flatter band nearby can outweigh that state.", "The rest of the states lies in shells that aren't named, such as most elements' outer s, or in no orbital, as between the atoms. Most metals' empty p shells aren't projected on, so their neighbours' counts and shares take in part of that weight.", "These states are calculated without spin–orbit coupling, which would split Bi 6p and Re 5d."], "structure": {"cell": {"a": 11.581}, "sites": [["Bi", "24c", 0.0994, 0.1341, 0.6143], ["Re", "8a", 0.1301, 0.1301, 0.1301], ["O", "8a", 0.2169, 0.2169, 0.2169], ["O", "8a", 0.4703, 0.4703, 0.4703], ["O", "12b", 0.4782, 0, 0.25], ["O", "12b", 0.7181, 0, 0.25], ["O", "24c", 0.0073, 0.3792, 0.1877]], "relaxed_in": "r²SCAN", "starting_structure": "a calculated one from the Materials Project"}, "values": {"filled_shells": {"Bi 6s": {"electrons_per_atom": 1.7, "centre_eV": -7.87, "lower_mark_eV": -9.8, "upper_mark_eV": -0.8}, "Bi 6p": {"electrons_per_atom": 1.3, "centre_eV": -3.03, "lower_mark_eV": -5.0, "upper_mark_eV": -0.7}, "Re 5d": {"electrons_per_atom": 3.9, "centre_eV": -5.61, "lower_mark_eV": -6.0, "upper_mark_eV": -4.9}, "O 2p": {"electrons_per_atom": 4.9, "centre_eV": -2.8, "lower_mark_eV": -5.8, "upper_mark_eV": -0.7}}, "shares_within_0.3_eV_of_the_valence_band_top_percent": {"O 2p": 78, "Bi 6s": 12, "Bi 6p": 7, "Re 5d": 1, "the rest": 2}, "shares_within_0.3_eV_of_the_conduction_band_bottom_percent": {"Re 5d": 46, "O 2p": 43, "Bi 6p": 6, "the rest": 4}, "shares_of_the_highest_filled_state_percent": {"O 2p": 78, "Bi 6s": 14, "Bi 6p": 5, "the rest": 2}, "shares_of_the_lowest_empty_state_percent": {"Re 5d": 42, "O 2p": 37, "Bi 6p": 14, "Bi 6s": 1, "the rest": 5}}, "ground_state": {"method": "r²SCAN", "program": "our DFT code", "energy_above_hull_meV_per_atom": 0, "magnetic_order": "none"}, "notes_on_the_results": {"notes": ["The remaining notes are on the crystal's structure and ground state.", "Without spin–orbit coupling, a wide gap in r²SCAN of an oxide of Bi is typically within about 10% of the measured edge of absorption."]}, "run_times": {"this_property": ["Our DFT code, r²SCAN single point with density of states (48 atoms, 3×3×3 k-mesh, 7×7×7 k-mesh for the density of states): 2.1 min on 16 vCPUs (AMD EPYC)."]}}